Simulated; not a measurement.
{"formula": "Zr3AuIn2", "space_group": "P4/mmm", "property": "surface energy and work function", "of": {"face": "(1 0 0)", "terminations": ["3 Zr, with AuIn2 at 1.57 Å beneath it as cut", "AuIn2, with 3 Zr at 1.57 Å beneath it as cut"]}, "method": {"name": "r²SCAN on a slab", "program": "dft", "known_error": "In our r²SCAN tests, work functions were 0.2 eV too low on average and up to 0.7 (37 faces of 16 crystals), and five elements' mean surface energies within 21% of measurement; compounds' are untested."}, "notes": ["The surface stress is rough: in our test on one face of a metal, it went from 0.8 to 1.9 N/m with the mesh and the thickness.", "The slab's two sides differ, so its energy and stress are their means, and any pair of numbers is in the order of the terminations.", "The slab is bare and stoichiometric. A learned potential (PET-OMat) chose its cut and starting positions, from which r²SCAN relaxed it, with its middle held. A reconstruction may have been missed, and no other thickness was tried.", "The values leave out spin–orbit coupling."], "structure": {"cell": {"a": 3.137, "c": 12.85}, "sites": [["Zr", "1a", 0, 0, 0], ["Zr", "2g", 0, 0, 0.3459], ["Au", "1d", 0.5, 0.5, 0.5], ["In", "2h", 0.5, 0.5, 0.173]], "relaxed_in": "r²SCAN", "starting_structure": "a calculated one from the Alexandria database", "slab": {"atoms": 30, "thickness_A": 15.7, "surface_cell": {"a": 3.14, "b": 12.85, "gamma": 90.0}}}, "values": {"mean_surface_energy_J_per_m2": 1.72, "work_function_eV": [3.31, 4.4], "mean_tensile_surface_stress_averaged_over_directions_N_per_m": 1.1, "outer_atoms_move_out_from_slab_middle_A": [{"Zr": -0.2}, {"Au": 0.01, "In": -0.04}]}, "ground_state": {"method": "r²SCAN", "program": "dft", "energy_above_hull_meV_per_atom": 13, "magnetic_order": "none"}, "notes_on_the_results": {"notes": ["The cut breaks 19.8 Zr–In (3.14 Å), 9.9 Zr–Au (2.97 Å), 7.4 Zr–Zr (3.14 Å), 5.0 In–In (3.14 Å) and 2.5 Au–Au (3.14 Å) bonds per nm², for the two new faces together.", "Another cut of this face gives 1.65 J/m²."]}, "run_times": {"this_property": ["The learned potential PET-OMat, first guess at the structure, which DFT may not use (6 atoms): 9 s on 4 vCPUs (AMD EPYC).", "The learned potential PET-OMat, screening and relaxations of candidate slabs, 3 runs (at most 112 atoms): from 20 s (1 face) to 3.2 min (14 faces) on 16 vCPUs (AMD EPYC), summing to 4.7 min.", "r²SCAN relaxation in a fixed cell, 3 runs (cell with vacuum, 5 steps): from 65 s (30 atoms, 36 k-points) to 2.8 min (60 atoms, 24 k-points) on 16 vCPUs (Intel Xeon), summing to 5.2 min.", "r²SCAN relaxation in a fixed cell, 2 runs (6 atoms, 144 k-points, cell with vacuum): 39 s (4 steps) and 44 s (5 steps) on 4 vCPUs (Intel Xeon).", "r²SCAN single point, 4 runs: from 30 s (30 atoms, 72 k-points, cell with vacuum) to 2.2 min (60 atoms, 54 k-points, cell with vacuum) on 16 vCPUs, summing to 4.4 min.", "r²SCAN single point, 5 runs (6 atoms): from 48 s (324 k-points, cell with vacuum) to 2.6 min (1,872 k-points) on 4 vCPUs (Intel Xeon), summing to 7.2 min.", "Together these used 4.4 vCPU-hours.", "These runs were for 5 cuts of its faces together."]}}